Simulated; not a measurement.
{"formula": "Ca2Ir4AlSi3", "space_group": "P-4m2", "property": "orbital make-up of the electronic states", "method": {"name": "r²SCAN, with Löwdin's projections of the states", "program": "our DFT code", "known_error": "In our tests on 61 crystals, our DFT code and VASP agreed within 0.05 eV on a centre and 1 point on a share nine times in ten, but another choice of orbitals often changes a share by 10 to 60% of itself, and typically moves a centre by 0.1 eV, or by 0.3 for an early metal's d and 0.7 for a metal's p."}, "notes": ["Our DFT code projects the states on free atoms' orbitals, made orthogonal by Löwdin's method, and our own script averages over energy, so counts and shares are approximate.", "A shell's centre is the mean energy of the middle 80% of its filled states, over all its element's atoms, and its marks are the means around their 10% and 90% points. Its count includes its share of the bonds, so a formally empty shell has one too.", "Energies are from the Fermi level, and states are counted down to −12 eV, or −17 for Al 3p and Si 3p. A shell may have gaps between its marks, so its centre is a mean and needn't be a level. Weight in a distant band can pull a mark far out, and the centre too.", "Densities of states are of both spins, and are converged to about 5%, except beside narrow peaks and in dips. Those at the Fermi level are averaged over about 0.1 eV, so beside a steep edge they take in its tail.", "The rest of the states lies in shells that aren't named, such as most elements' outer s, or in no orbital, as between the atoms. Most metals' empty p shells aren't projected on, so their neighbours' counts and shares take in part of that weight.", "The empty d shell of Ca is projected on for the shares, and not for the counts.", "The d shell of Ca is wide enough to take in part of the neighbours' states, so its weight at the Fermi level can be too high.", "These states are calculated without spin–orbit coupling, which would split Ir 5d."], "values": {"filled_shells": {"Ir 5d": {"electrons_per_atom": 8.3, "centre_eV": -3.35, "lower_mark_eV": -5.7, "upper_mark_eV": -1.6}, "Al 3p": {"electrons_per_atom": 2.1, "centre_eV": -4.26, "lower_mark_eV": -9.1, "upper_mark_eV": -0.7}, "Si 3p": {"electrons_per_atom": 2.9, "centre_eV": -4.36, "lower_mark_eV": -6.7, "upper_mark_eV": -1.1}}, "states_at_the_fermi_level_per_eV_per_atom": 0.36, "mean_states_per_eV_per_atom_in_ranges_from_the_fermi_level": {"−1.5 to 0 eV": 0.35, "−0.3 to 0 eV": 0.34, "0 to 0.3 eV": 0.4, "0 to 1.5 eV": 0.42}, "shares_at_the_fermi_level_percent": {"Ir 5d": 35, "Si 3p": 23, "Ca 3d": 16, "Al 3p": 9, "the rest": 18}, "states_at_the_fermi_level_per_eV_per_atom_of_its_element": {"Ca 3d": 0.28, "Ir 5d": 0.31, "Al 3p": 0.32, "Si 3p": 0.28}}, "structure": {"cell": {"a": 4.096, "c": 10.092}, "sites": [["Ca", "2g", 0, 0.5, 0.247], ["Ir", "1a", 0, 0, 0], ["Ir", "1b", 0.5, 0.5, 0], ["Ir", "2g", 0, 0.5, 0.6358], ["Al", "1c", 0.5, 0.5, 0.5], ["Si", "1d", 0, 0, 0.5], ["Si", "2g", 0, 0.5, 0.8757]], "relaxed_in": "r²SCAN", "starting_structure": "a calculated one from the Alexandria database"}, "ground_state": {"method": "r²SCAN", "program": "our DFT code", "energy_above_hull_meV_per_atom": 26, "magnetic_order": "none"}, "notes_on_the_results": {"notes": ["Within 1.5 eV of the Fermi level the density of states, per eV and atom and averaged over about 0.1 eV, is highest (0.62) at the upper end of that range. Within 1.5 eV of the Fermi level it is lowest (0.30) at +0.95 eV."]}, "run_times": {"this_property": ["Our DFT code, r²SCAN single point with density of states, 2 runs (10 atoms, 324 k-points, 1,792-point k-mesh for the density of states): 19 to 24 s each on 16 vCPUs (AMD EPYC).", "Of these, the runs added for the analysis of the shells (methods run: r²SCAN) used 6.4 vCPU-minutes.", "Of these, the runs added for the analysis of the Fermi level (methods run: r²SCAN) used 5.1 vCPU-minutes.", "A calculation may also rest on runs that weren't added for it."]}}